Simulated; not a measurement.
{"formula": "Nb5Cu", "space_group": "P4/mmm", "property": "relaxed structure and formation energy", "method": {"name": "r²SCAN", "program": "dft", "known_error": "On alloys and other crystals with few anions or none in our tests, it missed measured formation enthalpies by 0.05 eV per atom and volumes by 1.5% on average. Its competing phases and elements may have used any of our builds. Put on one zero, their energies agreed within 0.13 meV per atom in nine of ten, but about one magnetic run in fifty ended in another state."}, "notes": ["A learned potential took the relaxation's first steps, and DFT finished it. No distortion of lower symmetry was looked for, except any that an order of spins or orbitals brings, so the crystal may be unstable against one.", "The hull is built from a list of measured and predicted phases of these elements, in the same method. Most of those were relaxed by a learned potential and then loosely by DFT, which in a few left the potential's cell as it was.", "In our tests the cohesive energies of 22 transition metals missed by 0.4 eV per atom on average, and a compound carries its elements' errors in proportion.", "The states at the Fermi level are averaged over about 0.1 eV.", "A label such as Nb1 counts that element's sites, in the structure's order.", "The formation energy is relative to bcc Nb and fcc Cu.", "Our list of phases has no other structure of this formula, so none was compared."], "structure": {"cell": {"a": 3.329, "c": 9.186}, "sites": [["Nb", "1a", 0, 0, 0], ["Nb", "2g", 0, 0, 0.3472], ["Nb", "2h", 0.5, 0.5, 0.1773], ["Cu", "1d", 0.5, 0.5, 0.5]], "relaxed_in": "r²SCAN", "before_relaxation": {"source": "a calculated one from the Alexandria database", "space_group": "P4/mmm", "cell": {"a": 3.348, "c": 9.274}, "sites": [["Nb", "1a", 0, 0, 0], ["Nb", "2g", 0, 0, 0.3462], ["Nb", "2h", 0.5, 0.5, 0.1767], ["Cu", "1d", 0.5, 0.5, 0.5]]}}, "values": {"formation_energy_eV_per_atom": 0.045, "energy_above_hull_meV_per_atom": 50, "cohesive_energy_eV_per_atom": 5.96, "band_gap_eV": 0.0, "states_at_fermi_level_per_eV_per_atom": 1.01, "unenhanced_sommerfeld_coefficient_mJ_per_K2_per_mol_of_atoms": 2.38, "density_g_per_cm3": 8.61, "volume_Å3_per_atom": 16.97, "magnetic_order": "none", "dimensions_of_bonding": 3, "is_polar": false, "nearest_neighbours_Å": {"Nb–Cu": 2.74, "Nb–Nb": 2.81}, "neighbours": {"Nb1": "14 Nb (8 at 2.86, 2 at 3.19 and 4 at 3.33 Å)", "Nb2": "4 Cu at 2.74 Å and 10 Nb (5 at 2.81 to 2.82 and 5 at 3.19 to 3.33 Å)", "Nb3": "13 Nb (8 at 2.82 to 2.86 and 5 at 3.26 to 3.33 Å) and 1 Cu at 2.96 Å", "Cu": "10 Nb (8 at 2.74 and 2 at 2.96 Å)"}, "shortest_distances_of_other_pairs_Å": {"Cu–Cu": 3.33}, "lowest_mixture_of_other_formulas": [{"formula": "Nb", "share_of_atoms": 0.75}, {"formula": "NbCu2", "space_group": "P6/mmm", "share_of_atoms": 0.25, "formation_energy_eV_per_atom": -0.02, "structure_is_by_analogy": true}], "energy_above_that_mixture_meV_per_atom": 50}, "notes_on_the_results": {"notes": ["The relaxed crystal is itself among the listed phases, one from Alexandria.", "No lower state came from starting with parallel or opposed spins."]}, "run_times": {"relaxation_and_ground_state": ["The learned potential PET-MAD, first guess at the structure, which DFT may not use (6 atoms): 15 s on 4 vCPUs (AMD EPYC).", "r²SCAN single point, 13 runs: from 5 s (6 atoms, 100 k-points, spin-polarised) to 21 s (12 atoms, 200 k-points, spin-polarised, light settings) on 4 vCPUs, summing to 2.3 min.", "r²SCAN relaxation, 2 runs (6 atoms): 11 s (384 k-points, 5 steps) and 20 s (864 k-points, 4 steps) on 4 vCPUs (Intel Xeon).", "r²SCAN single point with band energies (6 atoms, 432 k-points, bands at 205 k-points): 14 s on 4 vCPUs (Intel Xeon 6975P-C).", "Together these used 13 vCPU-minutes."]}}